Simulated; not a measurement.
{"title": "SiHCl₃(g) → SiHCl₂* + Cl*, at the two atoms of one dimer (bare Si and bare Si) on otherwise H-covered Si(001)-2×1, with one P atom in the nearest like top site that isn't bonded to the site", "sort": "dissociative adsorption", "process": "epitaxy on Si from the vapour, or its doping, pretreatment or contamination", "equation": "SiHCl₃(g) → SiHCl₂* + Cl*", "surface": "H-covered Si(001)-2×1, with one P atom in the nearest like top site that isn't bonded to the site: rows of dimers, eight to a cell. Each dangling bond bears H, except on P and at the reacting site. The site is the two atoms of one dimer (Si and Si), which are bare. What it costs to uncover a site isn't counted. In the equation, * marks a group on the surface.", "molecules": ["trichlorosilane"], "series": [{"series": "dissociative adsorption, as a guest atom changes (reaction: SiHCl₃(g) → SiHCl₂* + Cl*; crystal: Si; face: (001)-2×1; cover of the other sites: H; at the two atoms of one dimer (bare Si and bare Si))", "what_changes": "a guest atom", "here": "with one P atom in the nearest like top site that isn't bonded to the site"}, {"series": "dissociative adsorption, as the reaction changes (crystal: Si; face: (001)-2×1; cover of the other sites: H; a guest atom: with one P atom in the nearest like top site that isn't bonded to the site; at the two atoms of one dimer (bare Si and bare Si))", "what_changes": "the reaction", "here": "SiHCl₃(g) → SiHCl₂* + Cl*"}], "method": {"slab": "The slab has 7 atomic layers, and was built at the bulk's r²SCAN+rVV10 lattice constants. Its lowest two layers are held, as is the underside's ending of H. The top's reconstruction and cover were chosen, and weren't tested against others. For this record DFT relaxed all but the 64 held atoms of the slab's 157 (Si₁₁₁PH₄₅), in a periodic cell of 15.37 by 15.37 Å at 90° (2.36 nm²) that is 27.5 Å high.", "dft": "Plane-wave PAW DFT in our DFT code, with a cutoff of 510 eV (around which the plane waves fade out), the single k-point (0.25, 0.25), Gaussian smearing of 0.02 eV and a dipole correction. Each gas is one molecule in a box, at the same cutoff. Structures were converged on r²SCAN+rVV10's own forces, to 0.03 eV/Å unless a doubt says otherwise, by our optimiser, in which a learned potential only chooses the next point. Each energy is then a single point with a search for lower electronic states, magnetic ones included. The values in HSE06-D3(BJ), rev-vdW-DF2 and RPBE are such single points on r²SCAN+rVV10's structures, and not those methods' own minima or saddles. RPBE has no dispersion term, so can put a state that dispersion binds, as it does a large adsorbed molecule, far too high.", "search": "Paths were searched with the potential PET-MAD (PET-MAD-S 1.6, learned from r²SCAN without spin), with D3(BJ) added. From 2 choices of reacting atoms it relaxed 112 poses with the bonds half made, tried to climb from 16 of them to saddles, and drove the bonds from 10 other starts, and found 9 paths, repeats included. 2 of the lowest paths were then tried in DFT. The record gives one that runs downhill from the gas if there is one, and otherwise the lowest, preferring those without side reactions. Each saddle has a negative curvature in DFT, and was followed down on both sides. A lower path, or another reaction altogether, may exist. Any barrier between the gas and the path's start wasn't searched for in DFT.", "zero_point_terms": "They are harmonic, from the vibrations of 11 atoms at and around the reacting bonds, with all the others held. Each is for r²SCAN+rVV10's own states, and needn't suit a method whose value is between others.", "warnings": "The optimiser's points go through the program's interface for dynamics, which can warn of a trajectory's energy whenever the search jumps to an unrelated structure. A real change of electronic state at a given structure shows against its single point, and is then listed as a doubt."}, "known_errors": ["This sort of step missed our check against measurements. Against 3 measured activation energies of hydrides' and HCl's sticking on Si(001) and Ge(001), with zero-point terms added and the lowest of our mechanisms for each, r²SCAN+rVV10 was off by 0.33 eV on average (98% of their mean size), and too low in each. On the same structures the error was 0.26 eV (77%) in HSE06-D3(BJ), 0.21 eV (62%) in rev-vdW-DF2, 0.19 eV (57%) in RPBE. An apparent activation energy of sticking is only a rough measure of the saddle's energy from the gas.", "In 94 random steps of this kind, a second search with two to four times the tries found a path more than 0.1 eV lower, or one with no barrier, in 6, where barriers averaged 1.0 eV. Six slower ones hadn't ended, and neither search can find a mechanism that wasn't among its routes.", "On our structures, mostly of non-metals, VASP's single points repeated 133 of r²SCAN+rVV10's barriers to 0.008 eV on average (1% of their mean size), and 159 reaction energies to 0.012 eV (1%). A finer k-mesh moved such values by under 0.01 eV on average (under 1%), and by 0.17 eV at most.", "Energies are electronic ones, extrapolated to no smearing, with no zero-point, thermal or entropy terms and no spin–orbit coupling. They hold for this slab and coverage, and the slab's size wasn't varied for this case."], "reacting_bonds": {"site_and_mechanism": "SiHCl₂ goes to a surface Si atom and Cl to the other", "bonds_to_form": ["Si158–Si11", "Cl159–Si12"], "bonds_to_break": ["Si158–Cl159"]}, "outcome": "One saddle was found on the path.", "values": [{"quantity": "barrier", "definition": "The energy of the saddle less that of the path's start.", "eV": {"r²SCAN+rVV10": 0.18, "HSE06-D3(BJ)": 0.14, "rev-vdW-DF2": 0.19, "RPBE": 0.29}, "agreement": "The slab's 3 methods with dispersion span 0.05 eV, or 28% of r²SCAN+rVV10's value.", "zero_point_term_to_add_eV": {"r²SCAN+rVV10": -0.01}}, {"quantity": "saddle's energy from the gas", "definition": "The energy of the saddle less that of the reactants apart. It's negative where the saddle lies below the gas's level.", "eV": {"r²SCAN+rVV10": -0.2, "HSE06-D3(BJ)": -0.4, "rev-vdW-DF2": -0.2, "RPBE": 0.4}, "agreement": "The slab's 3 methods with dispersion agree on the sign, and span 0.20 eV, or 100% of r²SCAN+rVV10's value. RPBE, without dispersion, has the opposite sign to r²SCAN+rVV10.", "zero_point_term_to_add_eV": {"r²SCAN+rVV10": 0.0}}, {"quantity": "reverse barrier", "definition": "The energy of the saddle less that of the path's end.", "eV": {"r²SCAN+rVV10": 2.22, "HSE06-D3(BJ)": 2.24, "rev-vdW-DF2": 2.08, "RPBE": 1.95}, "agreement": "The slab's 3 methods with dispersion span 0.16 eV, or 7% of r²SCAN+rVV10's value.", "zero_point_term_to_add_eV": {"r²SCAN+rVV10": -0.03}}, {"quantity": "largest rise", "definition": "Each method's own largest rise from one state to a later one, between the reactants and the products, among the states that it calculated. In r²SCAN+rVV10 it's from the path's start to the saddle.", "eV": {"r²SCAN+rVV10": 0.18, "HSE06-D3(BJ)": 0.14, "rev-vdW-DF2": 0.19, "RPBE": 0.4}, "agreement": "The slab's 3 methods with dispersion span 0.05 eV, or 28% of r²SCAN+rVV10's value.", "zero_point_term_to_add_eV": {"r²SCAN+rVV10": -0.01}}, {"quantity": "adsorption energy", "definition": "The energy of the path's start less that of the reactants apart. It's negative where the gas binds, before it reacts. Only places near the reacting sites were searched.", "eV": {"r²SCAN+rVV10": -0.38, "HSE06-D3(BJ)": -0.54, "rev-vdW-DF2": -0.39, "RPBE": 0.12}, "agreement": "The slab's 3 methods with dispersion agree on the sign, and span 0.16 eV, or 42% of r²SCAN+rVV10's value. RPBE, without dispersion, has the opposite sign to r²SCAN+rVV10.", "zero_point_term_to_add_eV": {"r²SCAN+rVV10": 0.01}}, {"quantity": "reaction energy", "definition": "The energy of the path's end less that of the reactants apart. It's negative where the step releases energy. The product is the minimum in which this path ends, and may not be the lowest.", "eV": {"r²SCAN+rVV10": -2.42, "HSE06-D3(BJ)": -2.63, "rev-vdW-DF2": -2.28, "RPBE": -1.54}, "agreement": "The slab's 3 methods with dispersion agree on the sign, and span 0.35 eV, or 14% of r²SCAN+rVV10's value. RPBE, without dispersion, has the same sign as r²SCAN+rVV10.", "zero_point_term_to_add_eV": {"r²SCAN+rVV10": 0.02}}, {"quantity": "reaction energy to the lowest product found", "definition": "The same equation's energy, to the lowest product of a separate search over sites and conformers, which a learned potential proposed and DFT relaxed. No path to that product was calculated. This case's series take this value. Its route or site, before it relaxed: SiHCl₂ goes to a surface Si atom and Cl to the other. In it Si11 is bonded to Cl159, Si27, Si23 and Si12; Si12 is bonded to Si158, Si24, Si28 and Si11; Si158 is bonded to H162, Cl161, Cl160 and Si12; Cl159 is bonded to Si11.", "eV": {"r²SCAN+rVV10": -2.5, "HSE06-D3(BJ)": -2.74, "rev-vdW-DF2": -2.36, "RPBE": -1.53}, "agreement": "The slab's 3 methods with dispersion agree on the sign, and span 0.38 eV, or 15% of r²SCAN+rVV10's value. RPBE, without dispersion, has the same sign as r²SCAN+rVV10."}], "rate_constants": {"about": "log₁₀ of rates in s⁻¹ over one saddle at one site, by harmonic transition-state theory. Each takes its method's energies, and r²SCAN+rVV10's quantum vibrations of the atoms that the zero-point terms cover, with those under 50 cm⁻¹ raised to that. The spread is that of the methods with dispersion. It isn't the whole error, since tunnelling, other paths, anharmonic motion and the other atoms' entropy are left out. None is given where a barrier is too low for the theory, or from a molecule that the method binds by under 3kT. They haven't been checked against measurements, and aren't rates of growth or etching.", "tables": [{"of": "From the gas over the saddle. It's for a free site and an ideal gas at 1 Torr, and holds while adsorbed molecules mostly desorb again. None is given where they would mostly fill the site.", "rates": [{"celsius": 400, "log10_per_second": {"r²SCAN+rVV10": 2.0, "HSE06-D3(BJ)": 3.5, "rev-vdW-DF2": 2.0, "RPBE": -2.5}, "spread_in_decades": 1.5}, {"celsius": 600, "log10_per_second": {"r²SCAN+rVV10": 1.9, "HSE06-D3(BJ)": 3.1, "rev-vdW-DF2": 1.9, "RPBE": -1.6}, "spread_in_decades": 1.2}, {"celsius": 800, "log10_per_second": {"r²SCAN+rVV10": 1.9, "HSE06-D3(BJ)": 2.8, "rev-vdW-DF2": 1.9, "RPBE": -1.0}, "spread_in_decades": 0.9}, {"celsius": 1000, "log10_per_second": {"r²SCAN+rVV10": 1.9, "HSE06-D3(BJ)": 2.7, "rev-vdW-DF2": 1.9, "RPBE": -0.5}, "spread_in_decades": 0.8}]}, {"of": "From the path's start over the saddle. The molecule can desorb instead, so this doesn't rank gases by how readily they react.", "rates": [{"celsius": 400, "log10_per_second": {"r²SCAN+rVV10": 10.5, "HSE06-D3(BJ)": 10.8, "rev-vdW-DF2": 10.4, "RPBE": null}, "spread_in_decades": 0.4}, {"celsius": 600, "log10_per_second": {"r²SCAN+rVV10": 10.8, "HSE06-D3(BJ)": 11.0, "rev-vdW-DF2": 10.7, "RPBE": null}, "spread_in_decades": 0.3}, {"celsius": 800, "log10_per_second": {"r²SCAN+rVV10": 11.0, "HSE06-D3(BJ)": 11.2, "rev-vdW-DF2": 10.9, "RPBE": null}, "spread_in_decades": 0.3}, {"celsius": 1000, "log10_per_second": {"r²SCAN+rVV10": 11.1, "HSE06-D3(BJ)": 11.3, "rev-vdW-DF2": 11.1, "RPBE": null}, "spread_in_decades": 0.2}]}, {"of": "Backwards from the path's end over the saddle.", "rates": [{"celsius": 400, "log10_per_second": {"r²SCAN+rVV10": -3.9, "HSE06-D3(BJ)": -4.0, "rev-vdW-DF2": -2.8, "RPBE": -1.8}, "spread_in_decades": 1.2}, {"celsius": 600, "log10_per_second": {"r²SCAN+rVV10": -0.1, "HSE06-D3(BJ)": -0.2, "rev-vdW-DF2": 0.7, "RPBE": 1.5}, "spread_in_decades": 0.9}, {"celsius": 800, "log10_per_second": {"r²SCAN+rVV10": 2.3, "HSE06-D3(BJ)": 2.2, "rev-vdW-DF2": 3.0, "RPBE": 3.6}, "spread_in_decades": 0.8}, {"celsius": 1000, "log10_per_second": {"r²SCAN+rVV10": 3.9, "HSE06-D3(BJ)": 3.9, "rev-vdW-DF2": 4.5, "RPBE": 5.0}, "spread_in_decades": 0.6}]}]}, "notes": ["HSE06-D3(BJ)'s values are less sure, since the program warned of the surface before the step and the path's start (dispersion reference change)."], "states": {"about": "All of these are r²SCAN+rVV10's, unless a key names another method. An atom's number is its place in the cell, and a bonded neighbour is any atom within about 1.3 times the sum of the covalent radii, which at a saddle can be a mere contact. Energies count from the surface before the step, with any arriving gas far away. An imaginary wavenumber is from DFT's curvature along a direction that the optimiser's model gave, so its size is a lower limit. Stiff vibrations are the harmonic ones above 1300 cm⁻¹, of the atoms around the reacting bonds alone. Bader's charges are left out where their basins were doubtful, and on a slab with covalent bonds between like atoms, where their signs can mislead. Löwdin's are on another scale, and are too positive by the electrons that their orbitals miss, as their mean shows. A slab's gap and edges are those of the whole thin slab at its k-points, surface states and underside included, so they aren't the material's own. Those points omit Γ, so they can overstate even the slab's gap, and serve only to compare states. Where a molecule has no bound empty level, its LUMO is a state of its box. The dipole is the whole cell's, and is positive where its positive end is on top.", "in_order": [{"state": "the surface before the step", "is": "a minimum", "bonded_neighbours_Å": {"Si11": "Si12 2.29, Si27 2.35, Si23 2.35", "Si12": "Si11 2.29, Si24 2.37, Si28 2.37"}, "loewdin_charges_e": {"Si11": 0.2, "Si12": -0.13, "mean of all atoms": 0.04}, "gap_eV": {"r²SCAN+rVV10": 1.12, "HSE06-D3(BJ)": 1.5}, "band_edges_from_the_vacuum_eV": {"r²SCAN+rVV10": {"highest_filled": -5.17, "lowest_empty": -4.05}, "HSE06-D3(BJ)": {"highest_filled": -5.35, "lowest_empty": -3.85}}, "dipole_e_Å": 0.07}, {"state": "the arriving gas", "is": "a molecule of SiHCl₃", "lengths_Å": {"Si158–Cl159": 2.03}, "stiff_vibrations_per_cm": [2303], "bonded_neighbours_Å": {"Si158": "H162 1.47, Cl161 2.03, Cl159 2.03, Cl160 2.03", "Cl159": "Si158 2.03"}, "loewdin_charges_e": {"Si158": 1.09, "Cl159": -0.22, "mean of all atoms": 0.07}, "homo_lumo_gap_eV": {"r²SCAN+rVV10": 7.45, "HSE06-D3(BJ)": 8.21}}, {"state": "the path's start", "is": "a minimum", "energy_eV": -0.38, "lengths_Å": {"Si158–Si11": 4.02, "Cl159–Si12": 3.1, "Si158–Cl159": 2.06}, "stiff_vibrations_per_cm": [2309], "bonded_neighbours_Å": {"Si11": "Si12 2.31, Si27 2.40, Si23 2.40", "Si12": "Si11 2.31, Si24 2.32, Si28 2.33", "Si158": "H162 1.46, Cl160 2.02, Cl161 2.03, Cl159 2.06", "Cl159": "Si158 2.06"}, "loewdin_charges_e": {"Si11": -0.19, "Si12": 0.23, "Si158": 1.07, "Cl159": -0.2, "mean of all atoms": 0.04}, "gap_eV": {"r²SCAN+rVV10": 1.27, "HSE06-D3(BJ)": 1.67}, "dipole_e_Å": 0.18}, {"state": "the saddle", "is": "a saddle", "energy_eV": -0.2, "lengths_Å": {"Si158–Si11": 3.08, "Cl159–Si12": 2.4, "Si158–Cl159": 2.17}, "angles_deg": {"Cl159–Si158–Si11": 82, "Si158–Cl159–Si12": 102}, "imaginary_wavenumber_per_cm": 101, "stiff_vibrations_per_cm": [2306], "bonded_neighbours_Å": {"Si11": "Si12 2.35, Si27 2.39, Si23 2.39", "Si12": "Si24 2.33, Si28 2.34, Si11 2.35, Cl159 2.40", "Si158": "H162 1.46, Cl160 2.03, Cl161 2.07, Cl159 2.17", "Cl159": "Si158 2.17, Si12 2.40"}, "loewdin_charges_e": {"Si11": -0.22, "Si12": 0.28, "Si158": 0.99, "Cl159": -0.08, "mean of all atoms": 0.04}, "gap_eV": {"r²SCAN+rVV10": 1.58, "HSE06-D3(BJ)": 2.0}, "dipole_e_Å": 0.08}, {"state": "the path's end", "is": "a minimum", "energy_eV": -2.42, "lengths_Å": {"Si158–Si11": 2.35, "Cl159–Si12": 2.08, "Si158–Cl159": 4.42}, "stiff_vibrations_per_cm": [2207], "bonded_neighbours_Å": {"Si11": "Si158 2.35, Si23 2.38, Si27 2.38, Si12 2.42", "Si12": "Cl159 2.08, Si24 2.35, Si28 2.35, Si11 2.42", "Si158": "H162 1.48, Cl161 2.05, Cl160 2.06, Si11 2.35", "Cl159": "Si12 2.08"}, "loewdin_charges_e": {"Si11": -0.05, "Si12": 0.39, "Si158": 0.81, "Cl159": -0.23, "mean of all atoms": 0.04}, "gap_eV": {"r²SCAN+rVV10": 1.92, "HSE06-D3(BJ)": 2.37}, "dipole_e_Å": -0.14}]}, "structures": {"about": "Positions in Å of the reacting groups and the atoms that hold them, with the vacuum along +z. The slab is periodic in its plane, so two bonded atoms may be printed a cell apart. The minima and saddles are r²SCAN+rVV10's.", "the path's start": "Si11 8.25 7.64 15.19; Si12 10.47 7.68 14.55; Si23 7.85 5.74 13.78; Si24 11.40 5.72 13.74; Si27 7.80 9.54 13.80; Si28 11.42 9.65 13.75; Si158 10.49 7.67 18.52; Cl159 12.08 7.70 17.20; Cl160 9.62 5.85 18.46; Cl161 11.23 8.02 20.37; H162 9.55 8.73 18.13", "the saddle": "Si11 8.27 7.63 15.17; Si12 10.57 7.68 14.68; Si23 7.84 5.74 13.78; Si24 11.40 5.72 13.74; Si27 7.79 9.53 13.80; Si28 11.42 9.65 13.74; Si158 9.40 7.86 18.03; Cl159 11.28 7.71 16.97; Cl160 8.52 6.05 18.29; Cl161 10.25 8.23 19.88; H162 8.67 9.10 17.77", "the path's end": "Si11 8.39 7.63 14.98; Si12 10.82 7.68 14.95; Si23 7.84 5.67 13.74; Si24 11.39 5.75 13.74; Si27 7.79 9.59 13.77; Si28 11.41 9.62 13.76; Si158 7.28 7.65 17.04; Cl159 11.70 7.66 16.83; Cl160 5.99 6.04 17.09; Cl161 8.52 7.56 18.66; H162 6.43 8.86 17.20"}, "run_times": ["relaxations with the learned potential PET-MAD and D3(BJ) (157 atoms): 48 s on 8 vCPUs (AMD EPYC).", "search for the step's paths with the learned potential PET-MAD and D3(BJ) (162 atoms): 2,228 s on 16 vCPUs (Intel Xeon).", "r²SCAN+rVV10 relaxation in our DFT code, with the learned potential PET-MAD choosing the steps, 8 runs (157 to 162 atoms): 39 to 182 s each on 16 vCPUs (AMD EPYC).", "r²SCAN+rVV10 single point in our DFT code, with a search for lower electronic states, 11 runs (157 to 162 atoms): 103 to 280 s each on 16 vCPUs (AMD EPYC, AMD EPYC 9755, Intel Xeon).", "r²SCAN+rVV10 relaxation of a molecule in our DFT code, with the learned potential PET-MAD choosing the steps (5 atoms): 15 s on 8 vCPUs (AMD EPYC).", "r²SCAN+rVV10 single point of a molecule in our DFT code, with a search for lower electronic states (5 atoms): 18 s on 8 vCPUs (AMD EPYC).", "r²SCAN+rVV10 search for saddles and their ends in our DFT code, with the learned potential PET-MAD choosing the steps (162 atoms): 511 s on 16 vCPUs (AMD EPYC).", "search for the lowest product with the learned potential PET-MAD and D3(BJ) (162 atoms): 189 s on 16 vCPUs (Intel Xeon).", "rev-vdW-DF2 single point in our DFT code, with a search for lower electronic states, 2 runs (157 to 162 atoms): 65 to 77 s each on 16 vCPUs (AMD EPYC).", "RPBE single point in our DFT code, with a search for lower electronic states, 2 runs (157 to 162 atoms): 48 to 64 s each on 16 vCPUs (AMD EPYC).", "HSE06-D3(BJ) single point in our DFT code, with a search for lower electronic states (162 atoms): 27 s on one H100.", "ωB97M-V single point in our DFT code, with a search for lower electronic states (162 atoms): 72 s on one H100.", "rev-vdW-DF2 single point of a molecule in our DFT code, with a search for lower electronic states (5 atoms): 12 s on 8 vCPUs (AMD EPYC).", "RPBE single point of a molecule in our DFT code, with a search for lower electronic states (5 atoms): 7 s on 8 vCPUs (AMD EPYC).", "HSE06-D3(BJ) single point of a molecule in our DFT code, with a search for lower electronic states (5 atoms): 16 s on 8 vCPUs (AMD EPYC).", "HSE06-D3(BJ) single point in our DFT code, with a search for lower electronic states (157 atoms): 23 s on one H200.", "rev-vdW-DF2 single points on 3 structures in our DFT code, with a search for lower electronic states (162 atoms): 302 s on 16 vCPUs (AMD EPYC).", "RPBE single points on 3 structures in our DFT code, with a search for lower electronic states (162 atoms): 266 s on 16 vCPUs (AMD EPYC).", "HSE06-D3(BJ) single points on 3 structures in our DFT code, with a search for lower electronic states (162 atoms): 61 s on one H200.", "r²SCAN+rVV10 force constants by finite differences in our DFT code, 4 runs (157 to 162 atoms): 476 to 1,840 s each on 16 vCPUs (AMD EPYC, Intel Xeon).", "r²SCAN+rVV10 force constants by finite differences in our DFT code (5 atoms): 65 s on 8 vCPUs (AMD EPYC)."]}